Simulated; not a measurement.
{"formula": "Fe3Pd2Pt", "space_group": "Cmmm", "property": "Bader charges", "method": {"name": "r²SCAN, with Bader's analysis of the density", "program": "our DFT code", "known_error": "In our tests on over 100 crystals, our DFT code's and VASP's mean charges of an element differed by 0.01 e in the median, and by about 0.3 e at most, in perchlorates, where our DFT code's match a calculation with all the electrons."}, "notes": ["A Bader charge is not an oxidation state: in a salt it's usually smaller, and in an alloy it also counts how the atoms share the space.", "Our own script averages the atoms' charges, and gives any maximum of the density on a bond between two like atoms of a non-metal or metalloid to those atoms.", "Electrons between the atoms, as in an electride, count as an atom's unless the density has a maximum there.", "The values leave out spin–orbit coupling.", "The remaining notes are on the crystal's structure and ground state.", "r²SCAN puts the magnetic metals Cr, Fe and Co too low in energy beside many of their compounds, so one that has been made can seem unstable, most of all where that element is among its competing phases.", "r²SCAN can give a metal moments that are too large, or that the real one lacks, and can choose the wrong order."], "structure": {"cell": {"a": 3.846, "b": 11.532, "c": 3.723}, "sites": [["Fe", "2a", 0, 0, 0], ["Fe", "4i", 0, 0.3342, 0], ["Pd", "4j", 0, 0.1678, 0.5], ["Pt", "2c", 0.5, 0, 0.5]], "relaxed_in": "r²SCAN", "starting_structure": "a calculated one from the Alexandria database"}, "values": {"mean_charges_e": {"Fe": 0.65, "Pd": -0.51, "Pt": -0.92}, "mean_basin_volumes_Å3": {"Fe": 10.7, "Pd": 15.9, "Pt": 18.5}}, "ground_state": {"method": "r²SCAN", "program": "our DFT code", "energy_above_hull_meV_per_atom": 9, "magnetic_order": "ferromagnetic"}, "run_times": {"this_property": ["Our DFT code, r²SCAN single point with Bader charges (6 atoms, 972 k-points, spin-polarised): 82 s on 4 vCPUs (AMD EPYC)."]}}